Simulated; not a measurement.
{"formula": "SrLaAgTe3", "space_group": "C2/m", "property": "Bader charges", "method": {"name": "r²SCAN+rVV10, with Bader's analysis of the density", "program": "our DFT code", "known_error": "In our tests on over 100 crystals, our DFT code's and VASP's mean charges of an element differed by 0.01 e in the median, and by about 0.3 e at most, in perchlorates, where our DFT code's match a calculation with all the electrons."}, "notes": ["Sites are numbered by element in the order of the structure's list, and are given only where an element's atoms differ by 0.05 e or more.", "A Bader charge is not an oxidation state: in a salt it's usually smaller, and in an alloy it also counts how the atoms share the space.", "Our own script averages the atoms' charges, and gives any maximum of the density on a bond between two like atoms of a non-metal or metalloid to those atoms.", "The values leave out spin–orbit coupling.", "The remaining notes are on the crystal's structure and ground state.", "r²SCAN+rVV10 puts Cu's and Ag's filled d levels too high, so such a compound's gap is typically 0.6 to 1.1 eV too narrow, and can close.", "With spin–orbit coupling a gap in r²SCAN+rVV10 is usually too narrow, so it needn't be nearer the real one than the gap without."], "values": {"mean_charges_e": {"Ag": 0.12, "Sr": 1.5, "La": 1.73, "Te": -1.11}, "charges_of_unlike_sites_e": {"Te1": -1.12, "Te2": -0.81, "Te3": -1.26, "Te4": -1.11}, "mean_basin_volumes_Å3": {"Ag": 24.8, "Sr": 20.9, "La": 23.1, "Te": 44.0}}, "structure": {"cell": {"a": 20.194, "b": 4.503, "c": 9.071, "beta": 103.37}, "sites": [["Ag", "4i", 0.0376, 0, 0.711], ["Sr", "4i", 0.3757, 0, 0.9316], ["La", "4i", 0.3363, 0, 0.4093], ["Te", "2a", 0, 0, 0], ["Te", "2d", 0, 0.5, 0.5], ["Te", "4i", 0.1716, 0, 0.3461], ["Te", "4i", 0.1802, 0, 0.8455]], "relaxed_in": "r²SCAN+rVV10", "starting_structure": "a calculated one from the Open Quantum Materials Database"}, "ground_state": {"method": "r²SCAN+rVV10", "program": "our DFT code", "energy_above_hull_meV_per_atom": 62, "magnetic_order": "none"}, "run_times": {"this_property": ["Our DFT code, r²SCAN+rVV10 single point with Bader charges (12 atoms, 96 k-points): 27 s on 16 vCPUs (Intel Xeon)."]}}